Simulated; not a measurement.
{"material": "amorphous SiO₂/largely crystalline HfO₂ with an oxide layer of 50% Be and 50% Ga", "family": "dipole layers between amorphous silica and largely crystalline hafnia", "design": {"dopant": "Be", "codopant": "Ga", "share": 50}, "added_cations_1e14_per_cm2": {"Be": 3.63, "Ga": 3.63}, "method": "Learned potentials made this structure. NEP89 quenched the two films, and PET-MAD relaxed them, and then, with every mass set to 25 u, melted the middle of the stack at 5000 K, held it at 3200 K for 4.5 ps, cooled it to 1400 K in 9 ps and then to 100 K, and relaxed it. r²SCAN at 500 eV (PAW, Γ point, dipole correction) then relaxed it for up to 12 steps, towards 0.12 eV/Å. Atoms tagged 0 stayed where the potentials put them, and those tagged 2 moved as one body. The undoped stacks' and crystalline oxides' values were calculated beforehand in the DFT code, with the same PAW files. A threshold shift is the vacuum step of a blank, which is the same stack with a layer of HfO₂, less this stack's.", "check_against_measurements": "This method missed its check: for six elements, differences between mean shifts were 0.32 V off, where 0.25 was allowed and predicting no change gives 0.44. That supports a large change's direction, and not its size. The other quantities are unchecked. No measured shift was compared for Be. No measured shift was compared for Ga.", "limits": "There is no silicon channel, gate metal or fixed charge, and the layer was put at the interface by hand. The potentials have no explicit long-range electrostatics. PET-MAD's energies favour large dipoles more than r²SCAN's do, so it probably exaggerates differences between layers. The slab's free faces can set its gap. The melt's height is fixed by an assumed volume for each oxide, which the added thickness mostly repeats.", "note": "This is one small glass. Its step scatters from glass to glass by 0.6 to 1.2 V, depending on the layer, so only the mean of many is a prediction. A state's shares are as the DFT code divides it among the atoms, and another division would give other shares.", "zero_of_the_shifts": "The blank only adds HfO₂ to HfO₂, which should shift nothing, yet its vacuum step lies 0.26 ± 0.05 V from that of the stack with no layer, for an unknown cause. So the zero of these shifts is unsure by about that much, and those from the blank were mostly more negative than the measured ones.", "threshold_shift_of_all_cells_V": {"mean": 0.03, "standard_error": 0.076, "cells": 126, "mean_from_the_stack_with_no_layer": 0.293}, "r2SCAN": {"vacuum_step_hafnia_less_silica_eV": -0.943, "slab_gap_eV": 3.837, "highest_filled_state_shares": {"O": 0.95, "Si": 0.0, "Hf": 0.05, "Ga": 0.0, "Be": 0.0}, "lowest_empty_state_shares": {"O": 0.57, "Si": 0.05, "Hf": 0.05, "Ga": 0.3, "Be": 0.03}, "threshold_shift_V": -0.581, "largest_force_left_eV_per_angstrom": 0.115, "dopants": {"Be": {"effective_coordination_number": 3.35, "oxygen_bond_angstrom": 1.584, "share_of_its_oxygens_on_Si": 0.29, "share_of_its_oxygens_on_Hf": 0.57}, "Ga": {"effective_coordination_number": 3.77, "oxygen_bond_angstrom": 1.84, "share_of_its_oxygens_on_Si": 0.46, "share_of_its_oxygens_on_Hf": 0.46}}, "Si_O_Si_bridges": 41, "oxygens_on_one_Si": 14, "O_O_bonds": 0}, "structure_from_the_learned_potentials": {"cell_angstrom": [10.5, 10.5, 28.0], "elements": "O Si Si O O O Si O O O O Si O Si Si O Si Si O O O Si Si O O O O O O O O O Si O O O Si Si O O O Si O O O O Si O Si O Si O O O O Si O O Si Si O O Si Si O O Si O Si O O O Hf O O Hf O O Hf O O O Hf Hf Hf O O Hf O O Hf O O Hf O O O Hf O O O O O O Hf Hf O O O O O O O O O O O Hf Hf O O O O O O Hf Hf O O Hf O O Hf Hf Hf O O O O Hf O Hf Hf Hf O Ga Be O O O Be Ga O O Ga O O O Be Be O Ga", "tags": "110111100111101011111011101101111001010000000011000001100111110010010000122122112221122122111222111111122111211212221221112122122211222221111221111111111111111111", "positions_angstrom": [[1.305, 2.433, 9.492], [1.719, 7.88, 9.216], [0.545, 3.571, 8.736], [0.758, 1.954, 12.135], [0.121, 4.666, 9.862], [7.18, 2.468, 12.256], [6.244, 3.137, 11.093], [4.433, 6.752, 5.149], [5.133, 9.379, 5.645], [8.414, 9.02, 10.18], [4.852, 5.512, 9.394], [10.087, 6.106, 10.361], [7.793, 0.011, 12.066], [8.955, 9.348, 6.786], [3.433, 9.943, 10.782], [5.259, 4.156, 5.205], [9.884, 6.275, 16.058], [8.043, 8.935, 11.775], [1.828, 8.278, 14.075], [5.401, 2.094, 10.162], [7.572, 5.449, 13.285], [8.358, 6.497, 8.039], [3.167, 8.23, 13.194], [9.662, 6.525, 14.44], [5.356, 4.207, 12.076], [4.256, 7.725, 7.586], [8.716, 6.408, 9.59], [9.871, 5.948, 11.933], [6.817, 6.023, 7.963], [5.906, 0.664, 13.728], [9.291, 8.442, 12.614], [6.709, 8.064, 12.117], [5.822, 0.69, 9.36], [9.848, 2.943, 7.762], [9.446, 10.3, 8.0], [2.408, 0.635, 10.576], [4.066, 5.213, 5.583], [0.982, 1.374, 10.677], [5.896, 3.523, 7.615], [5.955, 1.586, 5.69], [10.474, 4.151, 5.472], [6.244, 3.152, 6.069], [1.408, 8.662, 7.823], [2.59, 8.597, 5.582], [10.284, 9.016, 5.86], [8.441, 7.936, 7.359], [9.155, 5.4, 13.247], [10.119, 0.574, 10.305], [6.064, 0.06, 6.303], [7.864, 3.404, 5.883], [1.165, 8.214, 6.29], [2.559, 4.74, 5.135], [1.379, 4.453, 7.639], [7.447, 0.765, 9.405], [2.819, 8.7, 10.005], [1.242, 4.994, 6.087], [0.971, 6.608, 6.118], [2.431, 6.445, 9.024], [7.362, 1.072, 13.176], [8.863, 10.435, 9.509], [4.949, 10.152, 10.262], [6.94, 4.107, 9.974], [9.262, 3.897, 6.547], [3.867, 6.323, 8.376], [3.35, 9.611, 12.359], [5.434, 0.229, 7.803], [4.122, 8.143, 5.988], [0.453, 7.454, 10.102], [6.134, 4.733, 8.677], [9.126, 5.378, 7.189], [7.634, 10.082, 6.146], [3.843, 5.244, 7.182], [3.826, 2.467, 16.983], [5.545, 7.635, 21.048], [5.544, 10.358, 20.854], [0.668, 3.246, 16.913], [9.045, 7.634, 21.046], [7.297, 5.148, 22.809], [2.166, 6.269, 18.32], [3.982, 3.986, 15.592], [9.047, 10.358, 20.855], [0.294, 2.708, 22.859], [9.045, 3.856, 22.436], [9.082, 5.382, 18.691], [4.537, 0.1, 14.982], [3.794, 5.149, 22.809], [9.043, 2.384, 21.046], [1.453, 8.669, 16.037], [3.794, 7.957, 22.861], [7.294, 2.707, 22.865], [8.925, 2.195, 18.804], [0.174, 1.076, 19.283], [5.226, 8.725, 17.925], [9.046, 9.105, 22.438], [0.295, 7.957, 22.861], [0.296, 10.399, 22.812], [6.892, 7.981, 15.285], [9.08, 0.015, 16.081], [2.137, 4.455, 17.521], [7.296, 6.496, 19.14], [4.853, 3.345, 18.339], [7.668, 9.747, 17.278], [0.46, 10.084, 17.097], [0.294, 5.149, 22.809], [2.046, 3.855, 22.436], [6.952, 7.78, 17.197], [2.298, 8.505, 18.214], [5.148, 5.854, 13.982], [7.295, 10.398, 22.812], [5.25, 0.948, 16.737], [5.893, 5.927, 16.964], [9.047, 5.108, 20.852], [3.97, 6.156, 19.182], [2.046, 10.357, 20.855], [5.546, 5.109, 20.853], [5.546, 2.384, 21.049], [7.205, 1.191, 19.219], [5.546, 3.855, 22.436], [7.294, 6.52, 21.336], [2.018, 1.76, 17.451], [0.305, 6.386, 19.188], [3.372, 7.005, 16.569], [2.046, 2.383, 21.047], [10.248, 3.689, 18.778], [3.795, 2.708, 22.862], [3.795, 1.268, 21.338], [5.747, 4.99, 18.796], [7.296, 7.956, 22.863], [2.044, 5.108, 20.853], [2.045, 9.104, 22.437], [9.468, 1.851, 16.919], [3.801, 0.747, 19.048], [0.294, 6.519, 21.335], [5.546, 9.105, 22.438], [0.294, 1.269, 21.336], [2.045, 7.635, 21.045], [3.795, 10.399, 22.813], [3.236, 9.641, 16.275], [7.633, 3.894, 18.673], [1.793, 0.068, 18.628], [0.843, 6.797, 16.489], [7.294, 1.269, 21.338], [3.794, 6.52, 21.335], [5.647, 0.094, 18.584], [10.033, 8.981, 15.149], [3.801, 5.226, 12.598], [6.208, 4.935, 13.195], [8.358, 0.972, 14.463], [2.658, 3.968, 13.145], [1.38, 3.087, 15.056], [2.969, 3.206, 14.571], [4.469, 5.737, 15.81], [8.825, 6.93, 17.101], [4.478, 8.489, 14.183], [6.085, 7.618, 13.73], [3.286, 6.904, 12.269], [9.744, 3.985, 13.608], [9.737, 4.755, 16.54], [3.734, 8.441, 17.318], [9.84, 8.123, 13.912], [3.493, 1.701, 14.886], [0.856, 3.28, 13.289]]}, "structure_after_r2SCAN": {"cell_angstrom": [10.5, 10.5, 28.0], "elements": "O Si Si O O O Si O O O O Si O Si Si O Si Si O O O Si Si O O O O O O O O O Si O O O Si Si O O O Si O O O O Si O Si O Si O O O O Si O O Si Si O O Si Si O O Si O Si O O O Hf O O Hf O O Hf O O O Hf Hf Hf O O Hf O O Hf O O Hf O O O Hf O O O O O O Hf Hf O O O O O O O O O O O Hf Hf O O O O O O Hf Hf O O Hf O O Hf Hf Hf O O O O Hf O Hf Hf Hf O Ga Be O O O Be Ga O O Ga O O O Be Be O Ga", "tags": "110111100111101011111011101101111001010000000011000001100111110010010000122122112221122122111222111111122111211212221221112122122211222221111221111111111111111111", "positions_angstrom": [[1.332, 2.449, 9.488], [1.719, 7.873, 9.215], [0.545, 3.571, 8.736], [0.847, 1.958, 12.139], [0.114, 4.659, 9.861], [7.33, 2.452, 12.21], [6.331, 3.114, 11.094], [4.433, 6.752, 5.149], [5.133, 9.379, 5.645], [8.51, 9.012, 10.183], [4.852, 5.508, 9.396], [10.078, 6.097, 10.36], [7.81, -0.035, 12.063], [8.955, 9.348, 6.786], [3.453, 9.936, 10.762], [5.259, 4.156, 5.205], [10.027, 6.253, 16.07], [8.132, 8.905, 11.773], [2.029, 8.228, 14.08], [5.452, 2.072, 10.191], [7.665, 5.396, 13.372], [8.358, 6.497, 8.039], [3.343, 8.239, 13.171], [9.782, 6.494, 14.45], [5.463, 4.166, 12.106], [4.256, 7.725, 7.586], [8.707, 6.402, 9.593], [9.876, 5.938, 11.932], [6.817, 6.023, 7.963], [6.11, 0.748, 13.844], [9.382, 8.453, 12.631], [6.833, 7.977, 12.089], [5.843, 0.675, 9.361], [9.848, 2.943, 7.762], [9.446, 10.3, 8.0], [2.433, 0.626, 10.54], [4.066, 5.213, 5.583], [1.022, 1.387, 10.671], [5.896, 3.523, 7.615], [5.955, 1.586, 5.69], [10.474, 4.151, 5.472], [6.244, 3.152, 6.069], [1.408, 8.662, 7.823], [2.59, 8.597, 5.582], [10.284, 9.016, 5.86], [8.441, 7.936, 7.359], [9.245, 5.363, 13.278], [10.135, 0.62, 10.307], [6.064, 0.06, 6.303], [7.864, 3.404, 5.883], [1.165, 8.214, 6.29], [2.559, 4.74, 5.135], [1.379, 4.453, 7.639], [7.464, 0.734, 9.407], [2.81, 8.686, 10.022], [1.242, 4.994, 6.087], [0.971, 6.608, 6.118], [2.428, 6.44, 9.014], [7.535, 1.08, 13.172], [8.897, 10.44, 9.515], [4.969, 10.125, 10.241], [6.967, 4.098, 9.952], [9.262, 3.897, 6.547], [3.867, 6.323, 8.376], [3.424, 9.634, 12.346], [5.434, 0.229, 7.803], [4.122, 8.143, 5.988], [0.453, 7.435, 10.093], [6.134, 4.733, 8.677], [9.126, 5.378, 7.189], [7.634, 10.082, 6.146], [3.843, 5.244, 7.182], [3.97, 2.496, 16.977], [5.679, 7.566, 21.062], [5.678, 10.289, 20.869], [0.817, 3.226, 16.955], [9.179, 7.566, 21.061], [7.431, 5.08, 22.823], [2.299, 6.274, 18.337], [4.114, 4.0, 15.582], [9.181, 10.289, 20.869], [0.428, 2.639, 22.873], [9.179, 3.787, 22.45], [9.22, 5.346, 18.7], [4.679, 0.126, 14.993], [3.928, 5.08, 22.824], [9.177, 2.315, 21.061], [1.627, 8.639, 16.02], [3.928, 7.888, 22.876], [7.428, 2.638, 22.879], [9.047, 2.159, 18.812], [0.31, 1.031, 19.285], [5.384, 8.72, 17.91], [9.18, 9.036, 22.452], [0.429, 7.888, 22.875], [0.43, 10.33, 22.826], [7.049, 7.925, 15.271], [9.281, 0.01, 16.052], [2.28, 4.46, 17.524], [7.434, 6.465, 19.148], [4.999, 3.33, 18.348], [7.881, 9.711, 17.217], [0.65, 10.103, 17.044], [0.428, 5.08, 22.824], [2.179, 3.786, 22.45], [7.114, 7.771, 17.184], [2.441, 8.492, 18.206], [5.25, 5.848, 13.978], [7.429, 10.329, 22.826], [5.365, 0.952, 16.762], [6.026, 5.916, 16.966], [9.18, 5.04, 20.866], [4.104, 6.121, 19.189], [2.18, 10.289, 20.869], [5.679, 5.04, 20.868], [5.679, 2.315, 21.063], [7.34, 1.13, 19.224], [5.679, 3.786, 22.45], [7.428, 6.451, 21.35], [2.184, 1.763, 17.479], [0.44, 6.345, 19.196], [3.511, 7.018, 16.565], [2.179, 2.314, 21.061], [10.381, 3.648, 18.794], [3.929, 2.639, 22.876], [3.928, 1.2, 21.352], [5.887, 4.978, 18.805], [7.429, 7.888, 22.878], [2.178, 5.04, 20.867], [2.179, 9.036, 22.451], [9.61, 1.832, 16.932], [3.928, 0.716, 19.098], [0.428, 6.45, 21.349], [5.68, 9.036, 22.452], [0.427, 1.2, 21.351], [2.178, 7.566, 21.059], [3.929, 10.33, 22.827], [3.401, 9.635, 16.28], [7.768, 3.865, 18.68], [1.931, 0.055, 18.625], [0.981, 6.784, 16.495], [7.428, 1.2, 21.352], [3.928, 6.451, 21.35], [5.75, 0.082, 18.609], [10.198, 8.933, 15.146], [3.919, 5.229, 12.591], [6.3, 4.894, 13.235], [8.617, 0.972, 14.384], [2.767, 3.985, 13.158], [1.52, 3.077, 15.078], [3.096, 3.216, 14.575], [4.598, 5.746, 15.819], [8.967, 6.899, 17.112], [4.666, 8.535, 14.129], [6.234, 7.57, 13.721], [3.479, 6.924, 12.231], [9.867, 3.96, 13.623], [9.893, 4.732, 16.553], [3.888, 8.439, 17.318], [9.904, 8.089, 13.932], [3.629, 1.713, 14.863], [0.982, 3.259, 13.321]]}, "run_times": ["melt and quench of 2 cells with the learned potential PET-MAD, 64 runs (162 atoms): 2,162 to 5,181 s each on 4 vCPUs (AMD EPYC, Intel Xeon).", "r²SCAN relaxation, 127 runs (162 atoms): 99 to 544 s each on 16 vCPUs (AMD EPYC, Intel Xeon).", "HSE06 single point, 4 runs (162 atoms): 390 to 727 s each on 16 vCPUs (AMD EPYC, Intel Xeon)."]}